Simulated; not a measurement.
{"step": "SiH* → H* + Si*", "face": "CoSi(100)", "about": "Part of a network of reactions for the thermal atomic layer deposition of CoSi on itself. The slab was cut from the crystal at rev-vdW-DF2's lattice (a = 4.419 Å), and is 7.5 Å thick, with its lowest 50% of atoms held and Co and Si outermost. In rev-vdW-DF2 it had the lowest surface energy, by only 1 to 3%, of 29 endings of 6 low-index faces that aren't polar, each in its smallest cell, at chemical potentials midway between those of the film's equilibria with its two neighbouring solids. In rev-vdW-DF2's tests of this slab with Cl, CO and an adatom, a finer k-mesh than the energies' moved an energy of adsorption by up to 0.008 eV (0.5%), a wider cell (where the site was the same) by 0.005 eV (0.3%), and more held layers by 0.01 eV (0.7%), where the percentages are of those energies' mean size. The clean slab has no moment in rev-vdW-DF2, but r²SCAN+rVV10 has a magnetic state that is 20 meV an atom lower, which isn't used.", "method": "Plane-wave PAW DFT in our DFT code. rev-vdW-DF2 made the structures and vibrations, from starts that learned potentials proposed, and r²SCAN+rVV10, optB88-vdW and RPBE are single points on those structures. optB88-vdW is close kin to rev-vdW-DF2, so their agreement shows little, and RPBE has no dispersion, so it binds large fragments too weakly. A star marks what is adsorbed. Each fragment is alone in its cell on a clean face, where a film that grows is crowded and rough. Energies are electronic, with no zero-point energy unless they say so. The slab is Co48Si48, with its lowest 48 atoms held, in a cell of 1.17 nm² by 22.5 Å, with a dipole correction. Its k-mesh is 2×2 shifted for structures and 3×3 for energies, which are extrapolated from a Gaussian smearing of 0.2 eV. Each energy had a search for lower electronic states. rev-vdW-DF2's also tested for a magnet, and the other methods have spin only where it found one. Wavenumbers are with the slab held still, so by the reduced mass the stretch of a bond to one of its atoms is too low, by up to about half where that atom is much the lighter. Reactants and products are each at their lowest found, and apart, from runs that aren't among those timed here. Atoms count as bonded within 1.22 times the sum of their covalent radii plus 0.1 Å, and hollows of different stacking aren't told apart.", "search": "The learned potential PET-MAD began 18 scans and 40 guesses with the bonds half made, and refined the lowest, which it also tried at 24 other places. Another learned potential climbed from 32 copies of the lowest tops. DFT tried 3 of the lowest paths, and a lower one may exist. Moves between sites and conformers are taken to be faster than the step. One calculator jumped between all these structures, which is the likely cause of any warning on its trajectory's energy.", "known_errors": ["Against 15 barriers of small molecules on Ru, Rh, Ir and NiAl, derived from measurements (three are those of functionals that match molecular beams, one of them RPBE), the mean absolute error was 0.41 eV (46% of the mean size) in rev-vdW-DF2, 0.50 (55%) in r²SCAN+rVV10, 0.35 (39%) in optB88-vdW and 0.16 (18%) in RPBE. On average rev-vdW-DF2 put the 7 from the gas 0.56 eV (77%) too low, the 5 splittings on the surface 0.29 eV (31%) too low and the 3 recombinations 0.28 eV (22%) too high. In rev-vdW-DF2, 29 differences between them of over 0.2 eV (0.87 on average) were 58% off, and 86% had the right sign. So rev-vdW-DF2 missed our pass mark (0.2 eV and 25%, with differences under 50% off and 85% right in sign). RPBE met it. Trends between faces are barely tested. No measured case had a halogen, a precursor or a large ligand, or was on Mo or a silicide.", "A random 162 steps were searched again on PET-MAD alone, about three times as hard and from another seed. In rev-vdW-DF2 its top was over 0.1 eV lower (about 14% of a typical barrier) in 24, and that much higher in 11. Only 10 of the lower ones were converged saddles that lead to the products, and those were at most 0.5 eV lower.", "As a test of the program alone, VASP made r²SCAN+rVV10 single points on the same structures for 1099 steps of smaller fragments without spin. Its barriers differed from our DFT code's by a mean 0.004 eV (0.6% of their mean size), and by at most 0.03."], "outcome": "The top is a saddle that was converged on DFT's forces, with a negative curvature along its mode. DFT relaxations from its two sides gave the structures before and after it. Those could stop at 0.05 eV/Å, so either may be a shelf and no true minimum.", "top_above_the_reactants_eV": {"rev-vdW-DF2": 0.01, "r²SCAN+rVV10": -0.01, "optB88-vdW": 0.03, "RPBE": 0.02, "range": "0.04 eV, of values near zero (0.04 eV without RPBE)"}, "reaction_energy_eV": {"rev-vdW-DF2": -0.04, "r²SCAN+rVV10": -0.05, "optB88-vdW": -0.04, "RPBE": -0.05, "range": "0.01 eV, of values near zero (0.01 eV without RPBE)", "signs": "agree"}, "rates": {"about": "By transition-state theory, at kT/h over the highest in free energy of the top and the two sides, with no tunnelling, diffusion or count of equivalent paths. Where two fragments meet, a constant is per site, and is to be multiplied by both coverages. The adsorbate's atoms vibrate harmonically on a rigid slab, with imaginary modes and those under 50 cm⁻¹ raised to that, which understates the entropy of what is loosely bound.", "°C": [200, 300, 400], "forward": {"rev-vdW-DF2_zero_point_change_to_the_top_eV": -0.03, "rev-vdW-DF2_prefactor_over_the_top_at_300_°C_per_s": "6.9e+12", "log10_rate_constant_per_s": {"rev-vdW-DF2": [12.9, 12.9, 13.0], "r²SCAN+rVV10": [13.0, 13.1, 13.1], "optB88-vdW": [12.7, 12.8, 12.8], "RPBE": [12.9, 12.9, 12.9], "range": [0.3, 0.3, 0.3], "range_without_RPBE": [0.3, 0.3, 0.3]}}, "backward": {"rev-vdW-DF2_zero_point_change_to_the_top_eV": -0.04, "rev-vdW-DF2_prefactor_over_the_top_at_300_°C_per_s": "1.2e+13", "log10_rate_constant_per_s": {"rev-vdW-DF2": [12.8, 12.9, 13.0], "r²SCAN+rVV10": [12.8, 13.0, 13.1], "optB88-vdW": [12.6, 12.8, 12.9], "RPBE": [12.7, 12.8, 12.9], "range": [0.2, 0.2, 0.2], "range_without_RPBE": [0.2, 0.2, 0.2]}}}, "in_rev-vdW-DF2": {"apart": {"SiH*": "Si to 2 Co and 2 Si; H to 1 Co", "H*": "H to 1 Co and 1 Si", "Si*": "Si to 3 Co and 2 Si"}, "along_the_path": {"before": {"eV_against_the_top_on_the_structures_mesh": -0.01, "parting_Si1–H2_Å": 1.84, "bonded": "Si to 3 Co and 2 Si; H to 1 Co"}, "top": {"eV_against_the_top_on_the_structures_mesh": 0.0, "parting_Si1–H2_Å": 2.17, "bonded": "Si to 3 Co and 2 Si; H to 1 Co"}, "after": {"eV_against_the_top_on_the_structures_mesh": -0.01, "parting_Si1–H2_Å": 2.71, "bonded": "Si to 3 Co and 2 Si; H to 1 Co"}}, "at_the_top": {"bonds_to_the_slab_Å": {"Si1–Si(s)": [2.38, 2.48], "Si1–Co(s)": [2.4, 2.6, 2.73], "H2–Co(s)": [1.52]}, "bader_charge_e": 0.07, "bader_charges_e": {"Si1": 0.25, "H2": -0.19}, "work_function_eV": {"clean": 4.79, "with_it": 4.85}, "d_band_centre_of_the_bonded_atoms_when_clean_eV": -1.15, "largest_move_of_a_slab_atom_Å": 0.27, "wavenumbers_cm-1": "153i 117 217 287 340 1800", "structure_Å": "Si1 0.00 0.00 1.25; H2 -2.09 -0.49 1.53; Co(s) 0.50 -1.42 -0.86; Si(s) -0.60 0.86 -0.88; Si(s) 2.15 0.10 0.02; Co(s) 0.98 2.22 0.01; Co(s) -1.92 -0.79 0.06"}}, "run_times": ["a search for a fragment's poses with the learned potential PET-MAD (98 atoms): 154 s on 16 vCPUs (AMD EPYC).", "a search for a step's saddles with the learned potential PET-MAD (98 atoms): 516 s on 16 vCPUs (AMD EPYC).", "rev-vdW-DF2 search for a saddle and its ends in our DFT code, with the learned potential PET-MAD choosing the steps (98 atoms): 905 s on 16 vCPUs (AMD EPYC).", "rev-vdW-DF2 relaxation of a slab in our DFT code (96 atoms): 26 s on 16 vCPUs (AMD EPYC).", "rev-vdW-DF2 single point on a slab in our DFT code, with a search for lower electronic states, 3 runs (96 to 98 atoms): 20 to 620 s each on 16 vCPUs (AMD EPYC).", "r²SCAN+rVV10 single point on a slab in our DFT code, with a search for lower electronic states, 2 runs (96 to 98 atoms): 140 to 183 s each on 16 vCPUs (AMD EPYC).", "optB88-vdW single point on a slab in our DFT code, with a search for lower electronic states, 2 runs (96 to 98 atoms): 38 to 77 s each on 16 vCPUs (AMD EPYC).", "RPBE single point on a slab in our DFT code, with a search for lower electronic states, 2 runs (96 to 98 atoms): 33 to 45 s each on 16 vCPUs (AMD EPYC).", "searches for saddles and their ends with a learned potential, and not DFT (98 atoms): 6 s on one shared H100.", "rev-vdW-DF2 force constants of an adsorbate by finite differences in our DFT code (98 atoms): 162 s on 16 vCPUs (AMD EPYC)."]}